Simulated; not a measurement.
{"formula": "SrSc2S3", "space_group": "P-3m1", "property": "plasma frequency and Fermi velocity", "method": {"name": "r²SCAN", "program": "The DFT code and BoltzTraP2 26.3.1", "known_error": "In our tests on 28 metals, its plasma frequencies missed the measured ones by 13% in the median and were mostly too high, most of all in the magnets Fe and FeSn, at 1.7 and 2.6 times the measured."}, "notes": ["BoltzTraP2 interpolated the bands from 3923 irreducible k-points. The sums over the Fermi surface are at 300 K, without spin–orbit coupling. The plasma frequency is Drude's, unscreened. All electrons are taken to have one mean free path λ, which isn't calculated. Correlations that make electrons heavier are left out."], "values": {"plasma_frequency_eV": 3.17, "rms_fermi_velocity_1e5_m_per_s": 4.44, "resistivity_times_mean_free_path_1e-16_ohm_m2": 24.6, "lowest_plasma_frequency_eV": 1.44, "highest_plasma_frequency_eV": 3.75, "resistivity_times_mean_free_path_along_best_axis_1e-16_ohm_m2": 17.9, "resistivity_times_mean_free_path_along_worst_axis_1e-16_ohm_m2": 100}, "structure": {"cell": {"a": 3.847, "c": 9.536}, "sites": [["Sr", "1a", 0, 0, 0], ["Sc", "2d", "1/3", "2/3", 0.3557], ["S", "1b", 0, 0, 0.5], ["S", "2d", "1/3", "2/3", 0.8022]], "relaxed_in": "r²SCAN", "starting_structure": "a calculated one from the Open Quantum Materials Database"}, "ground_state": {"method": "r²SCAN", "program": "dft", "energy_above_hull_meV_per_atom": 67, "magnetic_order": "none"}, "notes_on_the_results": {"notes": ["The plasma frequency is 3.75 eV in the ab plane and 1.44 along c, with a root mean square of 3.17. On their own k-mesh, these sums have 0.40 states per eV and atom at the Fermi level.", "The resistivity times λ is 17.9 × 10⁻¹⁶ Ω m² in the ab plane and 100 along c, with a harmonic mean of 24.6."]}, "run_times": {"this_property": ["r²SCAN single point with band energies, 2 runs (6 atoms, 400 k-points): 11 s (bands at 69 k-points) and 12 s (bands at 204 k-points) on 4 vCPUs (AMD EPYC).", "r²SCAN single point with band energies, 8 runs (6 atoms, 400 k-points): from 6 s (bands at 320 k-points) to 18 s (bands at 1,962 k-points) on 16 vCPUs (AMD EPYC), summing to 81 s.", "BoltzTraP2, band interpolation and Boltzmann transport, 4 runs (6 atoms, 3 bands): from 4 s (69 irreducible k-points) to 13 s (1,429 irreducible k-points) on 4 vCPUs (AMD EPYC), summing to 27 s.", "BoltzTraP2, band interpolation and Boltzmann transport (6 atoms, 3 bands, 3,923 irreducible k-points): 55 s on 32 vCPUs (Intel Xeon).", "Together these used 54 vCPU-minutes."]}}